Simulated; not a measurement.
{"formula": "Cs3Cu2F7", "space_group": "I4/mmm", "property": "Bader charges", "method": {"name": "r²SCAN+U (U = 3 eV on Cu), with Bader's analysis of the density", "program": "our DFT code", "known_error": "In our tests on over 100 crystals, our DFT code's and VASP's mean charges of an element differed by 0.01 e in the median, and by about 0.3 e at most, in perchlorates, where our DFT code's match a calculation with all the electrons."}, "notes": ["A Bader charge is not an oxidation state: in a salt it's usually smaller, and in an alloy it also counts how the atoms share the space.", "Our own script averages the atoms' charges, and gives any maximum of the density on a bond between two like atoms of a non-metal or metalloid to those atoms.", "The remaining notes are on the crystal's structure and ground state.", "In our tests on five chlorides and bromides, the gap in r²SCAN with a U was up to 1.5 eV too narrow. We have tested no fluoride, whose gap may be several eV too narrow.", "r²SCAN+U can choose the wrong magnetic order, or give one to a crystal that really has none."], "caution": "The crystal's structure or ground state is in some doubt; see the notes after the results.", "values": {"mean_charges_e": {"Cs": 0.91, "Cu": 1.44, "F": -0.8}, "mean_basin_volumes_Å3": {"Cs": 31.4, "Cu": 9.1, "F": 13.5}}, "structure": {"cell": {"a": 4.327, "c": 22.136}, "sites": [["Cs", "2a", 0, 0, 0], ["Cs", "4e", 0, 0, 0.1833], ["Cu", "4e", 0, 0, 0.4107], ["F", "2b", 0, 0, 0.5], ["F", "4e", 0, 0, 0.3258], ["F", "8g", 0, 0.5, 0.0919]], "relaxed_in": "r²SCAN+U (U = 3 eV on Cu)", "starting_structure": "a calculated one from the Alexandria database"}, "ground_state": {"method": "r²SCAN+U", "program": "our DFT code", "energy_above_hull_meV_per_atom": 46, "magnetic_order": "antiferromagnetic"}, "notes_on_the_results": {"notes": ["The remaining notes are on the crystal's structure and ground state.", "In rougher runs, whose k-points may differ, another magnetic order lies only 2.9 meV per Cu above the one that is given, and has a gap in r²SCAN+U that is about 0.4 eV narrower."]}, "run_times": {"this_property": ["Our DFT code, r²SCAN+U single point with Bader charges (24 atoms, 100 k-points, spin-polarised): 45 s on 16 vCPUs (Intel Xeon)."]}}